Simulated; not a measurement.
{"material": "amorphous Hf₂La₂O₇ on 4H-SiC", "family": "amorphous insulators on GaN and silicon carbide", "design": {"channel": "4H-SiC", "host": "Hf", "guest": "La", "share": 0.5, "nitrogen": 0}, "what": "one periodic stack of partly crystallised Hf₂La₂O₇ and 4H-SiC(0001), with two interfaces", "formula": "Hf16La16C120H24O68Si120", "method": "Quenched from the melt with the learned potential PET-MAD, and partly relaxed in r²SCAN with the channel's inner planes held. The barriers use this stack's line-up, HSE06 edges for the channel, and dielectric-dependent PBE0 edges for the vibrating glass. The channel is two mirrored halves, whose backs are capped with hydrogen and face each other across a gap.", "check_against_measurements": {"summary": "Barriers for holes were compared with 18 photoemission values from three groups, mostly of simple oxides on GaN. A change of insulator within one group's values was 0.63 eV off, against 1.03 eV for predicting no change, but among the metal oxides alone it was hardly better than predicting no change. Barriers for electrons failed the same check (1.6 eV off, no better than no change), and oxynitrides, the interface's own dipole and the other properties are unchecked.", "properties": {"barrier for holes": {"bar": "missed, with an error in a change of 0.63 eV, where 0.5 was allowed and predicting no change gives 1.03", "least_change_taken_as_resolved": "0.65 eV"}}, "failed": {"barrier for electrons": "an error in a change of 1.63 eV, against a bar of 0.50 and 1.60 for predicting no change"}}, "known_limit": "Against 12 measured cases on GaN and SiC, ten of this method's conduction edges were within about 0.8 eV, as often high as low. MgO's was about 3 eV too low, and that of an oxide of Al and Ti 1.5 eV too high. So a change in the barrier for electrons between insulators was no better than predicting none.", "caveats": ["By our own rule, a cell is partly crystallised if its cations' strongest Bragg peak is over half a perfect crystal's. Glassy ones have 0.15 to 0.4 of it, and some lie between.", "The hybrid's gaps of these glasses can miss those of real films by about 2 eV either way. Silica's is 9.9 eV against a measured 8.9 (Afanas'ev and Stesmans, 2000), and MgO's barriers on GaN are 2.3 eV for holes and 0.1 for electrons, against a measured 1.2 and 2.8 (Supardan and colleagues, 2019)."], "against_photoemission": "This very pair wasn't compared. In the check's Al₂Hf₂O₇ on 4H-SiC, the insulator's conduction edge over the channel's valence edge is 0.24 eV below one group's measured value, and the barrier for holes is 1.01 eV above one group's measured value. In the check's HfO₂ on 4H-SiC, the insulator's conduction edge over the channel's valence edge is 0.23 eV above one group's measured value, and the barrier for holes is 0.57 eV above one group's measured value. This design may miss by another amount.", "quench_ps": 13.8, "partly_crystallised": true, "strongest_bragg_peak_of_the_cations": 0.577, "barriers_ev": {"electrons": 0.793, "holes": 1.833}, "r2scan_gap_at_one_k_point_ev": 0.891, "largest_force_left_ev_angstrom": 0.209, "structure_from_learned_potential": {"lattice_angstrom": [[9.228, 5.328, 0.0], [-9.228, 5.328, 0.0], [0.0, 0.0, 44.752]], "sites_fractional": [["Si", 0.0029, 0.5004, 0.6116], ["Si", 0.1657, 0.8325, 0.6135], ["Si", 0.0043, 0.003, 0.6136], ["Si", 0.1658, 0.3343, 0.6133], ["Si", 0.3345, 0.6701, 0.6136], ["Si", 0.3345, 0.1694, 0.611], ["Si", 0.501, 0.5046, 0.6145], ["Si", 0.6683, 0.8366, 0.6125], ["Si", 0.5017, 0.0044, 0.6118], ["Si", 0.6698, 0.3389, 0.6111], ["Si", 0.8339, 0.6697, 0.612], ["Si", 0.834, 0.1696, 0.6119], ["C", 0.1692, 0.6691, 0.5983], ["C", 0.3331, 0.0003, 0.5984], ["C", 0.1677, 0.1693, 0.5982], ["C", 0.3339, 0.5022, 0.5995], ["C", 0.5013, 0.8364, 0.5985], ["C", 0.5015, 0.3385, 0.5987], ["C", 0.6663, 0.6686, 0.5984], ["C", 0.8358, 0.0022, 0.5988], ["C", 0.6673, 0.1696, 0.5976], ["C", 0.8364, 0.5043, 0.5977], ["C", 0.0013, 0.8356, 0.5986], ["C", 0.0008, 0.3333, 0.5976], ["Si", 0.1674, 0.6673, 0.5564], ["Si", 0.3329, 0.0001, 0.5562], ["Si", 0.1669, 0.1671, 0.5562], ["Si", 0.3334, 0.5004, 0.5569], ["Si", 0.5, 0.8336, 0.5563], ["Si", 0.4997, 0.3343, 0.5563], ["Si", 0.6662, 0.6668, 0.5564], ["Si", 0.8339, 0.0002, 0.5565], ["Si", 0.6668, 0.167, 0.5559], ["Si", 0.834, 0.501, 0.556], ["Si", 0.0002, 0.8337, 0.5565], ["Si", 0.0003, 0.3331, 0.556], ["C", 0.1667, 0.5, 0.5421], ["C", 0.3333, 0.8333, 0.5421], ["C", 0.1667, 1.0, 0.5421], ["C", 0.3333, 0.3333, 0.5421], ["C", 0.5, 0.6667, 0.5421], ["C", 0.5, 0.1667, 0.5421], ["C", 0.6667, 0.5, 0.5421], ["C", 0.8333, 0.8333, 0.5421], ["C", 0.6667, 1.0, 0.5421], ["C", 0.8333, 0.3333, 0.5421], ["C", 0.0, 0.6667, 0.5421], ["C", 0.0, 0.1667, 0.5421], ["Si", 0.1667, 0.5, 0.4998], ["Si", 0.3333, 0.8333, 0.4998], ["Si", 0.1667, 1.0, 0.4998], ["Si", 0.3333, 0.3333, 0.4998], ["Si", 0.5, 0.6667, 0.4998], ["Si", 0.5, 0.1667, 0.4998], ["Si", 0.6667, 0.5, 0.4998], ["Si", 0.8333, 0.8333, 0.4998], ["Si", 0.6667, 1.0, 0.4998], ["Si", 0.8333, 0.3333, 0.4998], ["Si", 0.0, 0.6667, 0.4998], ["Si", 0.0, 0.1667, 0.4998], ["C", 0.1667, 0.6667, 0.4857], ["C", 0.3333, 0.0, 0.4857], ["C", 0.1667, 0.1667, 0.4857], ["C", 0.3333, 0.5, 0.4857], ["C", 0.5, 0.8333, 0.4857], ["C", 0.5, 0.3333, 0.4857], ["C", 0.6667, 0.6667, 0.4857], ["C", 0.8333, 0.0, 0.4857], ["C", 0.6667, 0.1667, 0.4857], ["C", 0.8333, 0.5, 0.4857], ["C", 0.0, 0.8333, 0.4857], ["C", 0.0, 0.3333, 0.4857], ["Si", 0.1667, 0.6667, 0.4436], ["Si", 0.3333, 0.0, 0.4436], ["Si", 0.1667, 0.1667, 0.4436], ["Si", 0.3333, 0.5, 0.4436], ["Si", 0.5, 0.8333, 0.4436], ["Si", 0.5, 0.3333, 0.4436], ["Si", 0.6667, 0.6667, 0.4436], ["Si", 0.8333, 0.0, 0.4436], ["Si", 0.6667, 0.1667, 0.4436], ["Si", 0.8333, 0.5, 0.4436], ["Si", 0.0, 0.8333, 0.4436], ["Si", 0.0, 0.3333, 0.4436], ["C", 1.0, 0.5, 0.4296], ["C", 0.1667, 0.8333, 0.4296], ["C", 0.0, 0.0, 0.4296], ["C", 0.1667, 0.3333, 0.4296], ["C", 0.3333, 0.6667, 0.4296], ["C", 0.3333, 0.1667, 0.4296], ["C", 0.5, 0.5, 0.4296], ["C", 0.6667, 0.8333, 0.4296], ["C", 0.5, 1.0, 0.4296], ["C", 0.6667, 0.3333, 0.4296], ["C", 0.8333, 0.6667, 0.4296], ["C", 0.8333, 0.1667, 0.4296], ["Si", 1.0, 0.5, 0.3873], ["Si", 0.1667, 0.8333, 0.3873], ["Si", 0.0, 0.0, 0.3873], ["Si", 0.1667, 0.3333, 0.3873], ["Si", 0.3333, 0.6667, 0.3873], ["Si", 0.3333, 0.1667, 0.3873], ["Si", 0.5, 0.5, 0.3873], ["Si", 0.6667, 0.8333, 0.3873], ["Si", 0.5, 1.0, 0.3873], ["Si", 0.6667, 0.3333, 0.3873], ["Si", 0.8333, 0.6667, 0.3873], ["Si", 0.8333, 0.1667, 0.3873], ["C", 0.1667, 0.6667, 0.3732], ["C", 0.3333, 0.0, 0.3732], ["C", 0.1667, 0.1667, 0.3732], ["C", 0.3333, 0.5, 0.3732], ["C", 0.5, 0.8333, 0.3732], ["C", 0.5, 0.3333, 0.3732], ["C", 0.6667, 0.6667, 0.3732], ["C", 0.8333, 0.0, 0.3732], ["C", 0.6667, 0.1667, 0.3732], ["C", 0.8333, 0.5, 0.3732], ["C", 0.0, 0.8333, 0.3732], ["C", 0.0, 0.3333, 0.3732], ["H", 0.1667, 0.6667, 0.3493], ["H", 0.3333, 0.0, 0.3493], ["H", 0.1667, 0.1667, 0.3493], ["H", 0.3333, 0.5, 0.3493], ["H", 0.5, 0.8333, 0.3493], ["H", 0.5, 0.3333, 0.3493], ["H", 0.6667, 0.6667, 0.3493], ["H", 0.8333, 0.0, 0.3493], ["H", 0.6667, 0.1667, 0.3493], ["H", 0.8333, 0.5, 0.3493], ["H", 0.0, 0.8333, 0.3493], ["H", 0.0, 0.3333, 0.3493], ["Si", 0.9981, 0.5004, 0.9992], ["Si", 0.1655, 0.8351, 0.9996], ["Si", 0.9995, 0.0003, 0.9994], ["Si", 0.1661, 0.3355, 0.9998], ["Si", 0.3324, 0.6684, 0.0005], ["Si", 0.3366, 0.1716, 0.9988], ["Si", 0.4986, 0.5006, 0.9997], ["Si", 0.6637, 0.8368, 0.9989], ["Si", 0.4947, 0.9983, 0.0007], ["Si", 0.6652, 0.3281, 0.0004], ["Si", 0.8315, 0.6605, 0.9996], ["Si", 0.8336, 0.1663, 0.9993], ["C", 0.1638, 0.6671, 0.0136], ["C", 0.3305, 0.0028, 0.014], ["C", 0.1671, 0.168, 0.0129], ["C", 0.3319, 0.5002, 0.0141], ["C", 0.4982, 0.8335, 0.0143], ["C", 0.5009, 0.3342, 0.0137], ["C", 0.6667, 0.6685, 0.0127], ["C", 0.8338, 0.0007, 0.0134], ["C", 0.6663, 0.1632, 0.0141], ["C", 0.832, 0.4965, 0.0142], ["C", 0.9968, 0.8321, 0.0132], ["C", 0.9989, 0.3342, 0.0134], ["Si", 0.1659, 0.6667, 0.056], ["Si", 0.3327, 0.0007, 0.0562], ["Si", 0.1669, 0.1668, 0.0559], ["Si", 0.333, 0.4999, 0.0562], ["Si", 0.4999, 0.8333, 0.0563], ["Si", 0.4999, 0.3332, 0.0561], ["Si", 0.6668, 0.6672, 0.0557], ["Si", 0.8334, 0.0001, 0.056], ["Si", 0.6669, 0.166, 0.0562], ["Si", 0.8333, 0.4994, 0.0563], ["Si", 0.9993, 0.8332, 0.0559], ["Si", 0.9997, 0.3336, 0.056], ["C", 0.1667, 0.5, 0.0702], ["C", 0.3333, 0.8333, 0.0702], ["C", 0.1667, 1.0, 0.0702], ["C", 0.3333, 0.3333, 0.0702], ["C", 0.5, 0.6667, 0.0702], ["C", 0.5, 0.1667, 0.0702], ["C", 0.6667, 0.5, 0.0702], ["C", 0.8333, 0.8333, 0.0702], ["C", 0.6667, 1.0, 0.0702], ["C", 0.8333, 0.3333, 0.0702], ["C", 0.0, 0.6667, 0.0702], ["C", 0.0, 0.1667, 0.0702], ["Si", 0.1667, 0.5, 0.1125], ["Si", 0.3333, 0.8333, 0.1125], ["Si", 0.1667, 1.0, 0.1125], ["Si", 0.3333, 0.3333, 0.1125], ["Si", 0.5, 0.6667, 0.1125], ["Si", 0.5, 0.1667, 0.1125], ["Si", 0.6667, 0.5, 0.1125], ["Si", 0.8333, 0.8333, 0.1125], ["Si", 0.6667, 1.0, 0.1125], ["Si", 0.8333, 0.3333, 0.1125], ["Si", 0.0, 0.6667, 0.1125], ["Si", 0.0, 0.1667, 0.1125], ["C", 0.1667, 0.6667, 0.1266], ["C", 0.3333, 0.0, 0.1266], ["C", 0.1667, 0.1667, 0.1266], ["C", 0.3333, 0.5, 0.1266], ["C", 0.5, 0.8333, 0.1266], ["C", 0.5, 0.3333, 0.1266], ["C", 0.6667, 0.6667, 0.1266], ["C", 0.8333, 0.0, 0.1266], ["C", 0.6667, 0.1667, 0.1266], ["C", 0.8333, 0.5, 0.1266], ["C", 0.0, 0.8333, 0.1266], ["C", 0.0, 0.3333, 0.1266], ["Si", 0.1667, 0.6667, 0.1688], ["Si", 0.3333, 0.0, 0.1688], ["Si", 0.1667, 0.1667, 0.1688], ["Si", 0.3333, 0.5, 0.1688], ["Si", 0.5, 0.8333, 0.1688], ["Si", 0.5, 0.3333, 0.1688], ["Si", 0.6667, 0.6667, 0.1688], ["Si", 0.8333, 0.0, 0.1688], ["Si", 0.6667, 0.1667, 0.1688], ["Si", 0.8333, 0.5, 0.1688], ["Si", 0.0, 0.8333, 0.1688], ["Si", 0.0, 0.3333, 0.1688], ["C", 1.0, 0.5, 0.1827], ["C", 0.1667, 0.8333, 0.1827], ["C", 0.0, 0.0, 0.1827], ["C", 0.1667, 0.3333, 0.1827], ["C", 0.3333, 0.6667, 0.1827], ["C", 0.3333, 0.1667, 0.1827], ["C", 0.5, 0.5, 0.1827], ["C", 0.6667, 0.8333, 0.1827], ["C", 0.5, 1.0, 0.1827], ["C", 0.6667, 0.3333, 0.1827], ["C", 0.8333, 0.6667, 0.1827], ["C", 0.8333, 0.1667, 0.1827], ["Si", 1.0, 0.5, 0.225], ["Si", 0.1667, 0.8333, 0.225], ["Si", 0.0, 0.0, 0.225], ["Si", 0.1667, 0.3333, 0.225], ["Si", 0.3333, 0.6667, 0.225], ["Si", 0.3333, 0.1667, 0.225], ["Si", 0.5, 0.5, 0.225], ["Si", 0.6667, 0.8333, 0.225], ["Si", 0.5, 1.0, 0.225], ["Si", 0.6667, 0.3333, 0.225], ["Si", 0.8333, 0.6667, 0.225], ["Si", 0.8333, 0.1667, 0.225], ["C", 0.1667, 0.6667, 0.2391], ["C", 0.3333, 0.0, 0.2391], ["C", 0.1667, 0.1667, 0.2391], ["C", 0.3333, 0.5, 0.2391], ["C", 0.5, 0.8333, 0.2391], ["C", 0.5, 0.3333, 0.2391], ["C", 0.6667, 0.6667, 0.2391], ["C", 0.8333, 0.0, 0.2391], ["C", 0.6667, 0.1667, 0.2391], ["C", 0.8333, 0.5, 0.2391], ["C", 0.0, 0.8333, 0.2391], ["C", 0.0, 0.3333, 0.2391], ["H", 0.1667, 0.6667, 0.2631], ["H", 0.3333, 0.0, 0.2631], ["H", 0.1667, 0.1667, 0.2631], ["H", 0.3333, 0.5, 0.2631], ["H", 0.5, 0.8333, 0.2631], ["H", 0.5, 0.3333, 0.2631], ["H", 0.6667, 0.6667, 0.2631], ["H", 0.8333, 0.0, 0.2631], ["H", 0.6667, 0.1667, 0.2631], ["H", 0.8333, 0.5, 0.2631], ["H", 0.0, 0.8333, 0.2631], ["H", 0.0, 0.3333, 0.2631], ["O", 0.2842, 0.9621, 0.9006], ["O", 0.4895, 0.4941, 0.9637], ["La", 0.6758, 0.5235, 0.867], ["O", 0.5148, 0.6865, 0.6981], ["O", 0.0718, 0.8116, 0.8454], ["O", 0.1907, 0.1848, 0.9146], ["O", 0.6634, 0.8514, 0.9626], ["O", 0.8519, 0.3437, 0.7036], ["O", 0.7123, 0.5472, 0.7061], ["Hf", 0.6892, 0.2149, 0.6769], ["O", 0.0091, 0.4973, 0.6472], ["O", 0.5039, 0.0097, 0.6487], ["O", 0.5414, 0.2803, 0.7596], ["O", 0.1617, 0.3312, 0.6496], ["La", 0.9666, 0.6241, 0.8079], ["La", 0.7722, 0.7705, 0.9305], ["Hf", 0.7234, 0.9149, 0.862], ["O", 0.995, 0.4978, 0.9611], ["O", 0.8259, 0.019, 0.9062], ["O", 0.1648, 0.8472, 0.9633], ["O", 0.5849, 0.8511, 0.7742], ["O", 0.3423, 0.5066, 0.9152], ["O", 0.6678, 0.5321, 0.8039], ["O", 0.7893, 0.4204, 0.8415], ["O", 0.0128, 0.8757, 0.9092], ["La", 0.577, 0.2752, 0.8111], ["O", 0.2195, 0.2214, 0.7058], ["O", 0.6226, 0.0956, 0.7994], ["Hf", 0.0996, 0.7702, 0.8859], ["O", 0.7516, 0.288, 0.9058], ["O", 0.3562, 0.9455, 0.7663], ["O", 0.8646, 0.1131, 0.8452], ["O", 0.3668, 0.8614, 0.7086], ["O", 0.512, 0.1698, 0.6999], ["Hf", 0.687, 0.6848, 0.6791], ["O", 0.7627, 0.7183, 0.7595], ["O", 0.5265, 0.8818, 0.8603], ["O", 0.3221, 0.6645, 0.9644], ["La", 0.8349, 0.07, 0.7926], ["La", 0.6256, 0.0612, 0.9277], ["La", 0.3586, 0.6089, 0.869], ["La", 0.2195, 0.1763, 0.8561], ["O", 0.1016, 0.845, 0.7131], ["O", 0.1439, 0.5849, 0.8393], ["O", 0.053, 0.7865, 0.7683], ["O", 0.6727, 0.0242, 0.6961], ["Hf", 0.1858, 0.4769, 0.8039], ["O", 0.199, 0.6525, 0.9005], ["O", 0.006, 0.0082, 0.9617], ["O", 0.7303, 0.8287, 0.8228], ["Hf", 0.9516, 0.8586, 0.7415], ["O", 0.4276, 0.3588, 0.8769], ["O", 0.8262, 0.6708, 0.6485], ["O", 0.6652, 0.8348, 0.6493], ["O", 0.6683, 0.3146, 0.9641], ["Hf", 0.4962, 0.8483, 0.6786], ["O", 0.3304, 0.1992, 0.8124], ["La", 0.938, 0.3487, 0.863], ["O", 0.8434, 0.1649, 0.9619], ["O", 0.1605, 0.377, 0.7627], ["Hf", 0.8018, 0.4546, 0.9334], ["O", 0.4828, 0.5045, 0.7585], ["O", 0.2039, 0.6554, 0.7807], ["O", 0.1577, 0.3377, 0.9625], ["O", 0.4827, 0.9979, 0.9648], ["Hf", 0.2078, 0.772, 0.7434], ["Hf", 0.1913, 0.001, 0.9346], ["O", 0.1789, 0.3558, 0.8405], ["La", 0.5766, 0.0735, 0.7429], ["O", 0.3456, 0.6808, 0.6502], ["Hf", 0.9981, 0.1676, 0.9326], ["La", 0.2803, 0.2421, 0.7597], ["La", 0.4178, 0.8614, 0.8083], ["Hf", 0.4076, 0.3703, 0.9273], ["O", 0.1193, 0.5676, 0.7212], ["O", 0.6283, 0.4718, 0.9182], ["O", 0.0195, 0.046, 0.7595], ["La", 0.9677, 0.6027, 0.6843], ["O", 0.1635, 0.8315, 0.6497], ["O", 0.0405, 0.3442, 0.9103], ["O", 0.9654, 0.375, 0.7971], ["O", 0.4106, 0.6189, 0.8148], ["O", 0.8265, 0.1714, 0.6482], ["Hf", 0.5939, 0.6761, 0.7897], ["La", 0.2969, 0.4671, 0.6881], ["O", 0.5077, 0.5167, 0.6512], ["O", 0.8529, 0.488, 0.7588], ["La", 0.2757, 0.0408, 0.6811], ["O", 0.6534, 0.7216, 0.8832], ["O", 0.6757, 0.3444, 0.6471], ["La", 0.9384, 0.1032, 0.6872], ["O", 0.9026, 0.5922, 0.8969], ["O", 0.8313, 0.6379, 0.9632], ["Hf", 0.6675, 0.4934, 0.7495], ["O", 0.8472, 0.8593, 0.7018], ["Hf", 0.1812, 0.5284, 0.9357], ["O", 0.3402, 0.1833, 0.961], ["O", 0.8426, 0.1787, 0.7477], ["O", 0.0173, 0.0147, 0.6496], ["Hf", 0.9694, 0.3914, 0.7487]]}, "structure_after_r2scan": {"lattice_angstrom": [[9.228, 5.328, 0.0], [-9.228, 5.328, 0.0], [0.0, 0.0, 44.752]], "sites_fractional": [["Si", 0.0033, 0.501, 0.6121], ["Si", 0.1639, 0.8308, 0.6138], ["Si", 0.0033, 0.0007, 0.614], ["Si", 0.1661, 0.3361, 0.6131], ["Si", 0.3343, 0.6701, 0.6137], ["Si", 0.3348, 0.17, 0.6038], ["Si", 0.5005, 0.5055, 0.6144], ["Si", 0.6688, 0.8364, 0.6127], ["Si", 0.5038, 0.004, 0.6121], ["Si", 0.6723, 0.3381, 0.6116], ["Si", 0.834, 0.6686, 0.6125], ["Si", 0.835, 0.1691, 0.6124], ["C", 0.1693, 0.6693, 0.5985], ["C", 0.3336, 0.0005, 0.5989], ["C", 0.167, 0.1689, 0.5982], ["C", 0.334, 0.5024, 0.5994], ["C", 0.5016, 0.8363, 0.5987], ["C", 0.5027, 0.3386, 0.599], ["C", 0.6667, 0.6684, 0.5987], ["C", 0.8366, 0.002, 0.5992], ["C", 0.668, 0.1692, 0.5979], ["C", 0.8365, 0.5038, 0.598], ["C", 0.001, 0.8348, 0.5988], ["C", 0.0009, 0.3336, 0.5979], ["Si", 0.1668, 0.6668, 0.5565], ["Si", 0.3329, 0.999, 0.5555], ["Si", 0.1657, 0.1668, 0.5554], ["Si", 0.3334, 0.5011, 0.5569], ["Si", 0.5006, 0.8336, 0.5565], ["Si", 0.5009, 0.3352, 0.5555], ["Si", 0.6663, 0.6672, 0.5565], ["Si", 0.8338, 0.9997, 0.5567], ["Si", 0.6676, 0.1669, 0.556], ["Si", 0.8345, 0.5009, 0.5562], ["Si", 0.9995, 0.8329, 0.5566], ["Si", 0.0002, 0.3336, 0.5562], ["C", 0.1667, 0.5, 0.5421], ["C", 0.3333, 0.8333, 0.5421], ["C", 0.1667, 1.0, 0.5421], ["C", 0.3333, 0.3333, 0.5421], ["C", 0.5, 0.6667, 0.5421], ["C", 0.5, 0.1667, 0.5421], ["C", 0.6667, 0.5, 0.5421], ["C", 0.8333, 0.8333, 0.5421], ["C", 0.6667, 1.0, 0.5421], ["C", 0.8333, 0.3333, 0.5421], ["C", 0.0, 0.6667, 0.5421], ["C", 0.0, 0.1667, 0.5421], ["Si", 0.1667, 0.5, 0.4998], ["Si", 0.3333, 0.8333, 0.4998], ["Si", 0.1667, 1.0, 0.4998], ["Si", 0.3333, 0.3333, 0.4998], ["Si", 0.5, 0.6667, 0.4998], ["Si", 0.5, 0.1667, 0.4998], ["Si", 0.6667, 0.5, 0.4998], ["Si", 0.8333, 0.8333, 0.4998], ["Si", 0.6667, 1.0, 0.4998], ["Si", 0.8333, 0.3333, 0.4998], ["Si", 0.0, 0.6667, 0.4998], ["Si", 0.0, 0.1667, 0.4998], ["C", 0.1667, 0.6667, 0.4857], ["C", 0.3333, 0.0, 0.4857], ["C", 0.1667, 0.1667, 0.4857], ["C", 0.3333, 0.5, 0.4857], ["C", 0.5, 0.8333, 0.4857], ["C", 0.5, 0.3333, 0.4857], ["C", 0.6667, 0.6667, 0.4857], ["C", 0.8333, 0.0, 0.4857], ["C", 0.6667, 0.1667, 0.4857], ["C", 0.8333, 0.5, 0.4857], ["C", 0.0, 0.8333, 0.4857], ["C", 0.0, 0.3333, 0.4857], ["Si", 0.1667, 0.6667, 0.4436], ["Si", 0.3333, 0.0, 0.4436], ["Si", 0.1667, 0.1667, 0.4436], ["Si", 0.3333, 0.5, 0.4436], ["Si", 0.5, 0.8333, 0.4436], ["Si", 0.5, 0.3333, 0.4436], ["Si", 0.6667, 0.6667, 0.4436], ["Si", 0.8333, 0.0, 0.4436], ["Si", 0.6667, 0.1667, 0.4436], ["Si", 0.8333, 0.5, 0.4436], ["Si", 0.0, 0.8333, 0.4436], ["Si", 0.0, 0.3333, 0.4436], ["C", 1.0, 0.5, 0.4296], ["C", 0.1667, 0.8333, 0.4296], ["C", 0.0, 0.0, 0.4296], ["C", 0.1667, 0.3333, 0.4296], ["C", 0.3333, 0.6667, 0.4296], ["C", 0.3333, 0.1667, 0.4296], ["C", 0.5, 0.5, 0.4296], ["C", 0.6667, 0.8333, 0.4296], ["C", 0.5, 1.0, 0.4296], ["C", 0.6667, 0.3333, 0.4296], ["C", 0.8333, 0.6667, 0.4296], ["C", 0.8333, 0.1667, 0.4296], ["Si", 1.0, 0.5, 0.3873], ["Si", 0.1667, 0.8333, 0.3873], ["Si", 0.0, 0.0, 0.3873], ["Si", 0.1667, 0.3333, 0.3873], ["Si", 0.3333, 0.6667, 0.3873], ["Si", 0.3333, 0.1667, 0.3873], ["Si", 0.5, 0.5, 0.3873], ["Si", 0.6667, 0.8333, 0.3873], ["Si", 0.5, 1.0, 0.3873], ["Si", 0.6667, 0.3333, 0.3873], ["Si", 0.8333, 0.6667, 0.3873], ["Si", 0.8333, 0.1667, 0.3873], ["C", 0.1667, 0.6667, 0.3732], ["C", 0.3333, 0.0, 0.3732], ["C", 0.1667, 0.1667, 0.3732], ["C", 0.3333, 0.5, 0.3732], ["C", 0.5, 0.8333, 0.3732], ["C", 0.5, 0.3333, 0.3732], ["C", 0.6667, 0.6667, 0.3732], ["C", 0.8333, 0.0, 0.3732], ["C", 0.6667, 0.1667, 0.3732], ["C", 0.8333, 0.5, 0.3732], ["C", 0.0, 0.8333, 0.3732], ["C", 0.0, 0.3333, 0.3732], ["H", 0.1667, 0.6667, 0.3493], ["H", 0.3333, 0.0, 0.3493], ["H", 0.1667, 0.1667, 0.3493], ["H", 0.3333, 0.5, 0.3493], ["H", 0.5, 0.8333, 0.3493], ["H", 0.5, 0.3333, 0.3493], ["H", 0.6667, 0.6667, 0.3493], ["H", 0.8333, 0.0, 0.3493], ["H", 0.6667, 0.1667, 0.3493], ["H", 0.8333, 0.5, 0.3493], ["H", 0.0, 0.8333, 0.3493], ["H", 0.0, 0.3333, 0.3493], ["Si", 0.9975, 0.4971, 0.9999], ["Si", 0.1664, 0.8332, 0.9998], ["Si", 0.9983, 0.9957, 0.9997], ["Si", 0.1647, 0.3314, 0.0003], ["Si", 0.3314, 0.6648, 0.0007], ["Si", 0.3346, 0.167, 0.9981], ["Si", 0.4978, 0.4973, 0.9995], ["Si", 0.662, 0.8349, 0.9996], ["Si", 0.4943, 0.9962, 0.0008], ["Si", 0.6632, 0.3254, 0.0012], ["Si", 0.8323, 0.6569, 0.0001], ["Si", 0.8319, 0.1631, 0.9999], ["C", 0.1637, 0.665, 0.0137], ["C", 0.3306, 0.0006, 0.0141], ["C", 0.1659, 0.1642, 0.0129], ["C", 0.3317, 0.4973, 0.0141], ["C", 0.4964, 0.8308, 0.0146], ["C", 0.4985, 0.3311, 0.0137], ["C", 0.6663, 0.6661, 0.0125], ["C", 0.8331, 0.9979, 0.0138], ["C", 0.6652, 0.1608, 0.0145], ["C", 0.8313, 0.4933, 0.0147], ["C", 0.9971, 0.8291, 0.0134], ["C", 0.9982, 0.3313, 0.0138], ["Si", 0.1658, 0.6664, 0.056], ["Si", 0.3328, 0.0006, 0.056], ["Si", 0.1669, 0.1661, 0.0557], ["Si", 0.333, 0.4994, 0.0561], ["Si", 0.4994, 0.8328, 0.0563], ["Si", 0.4991, 0.3324, 0.056], ["Si", 0.6666, 0.6668, 0.0555], ["Si", 0.8334, 0.9996, 0.056], ["Si", 0.6666, 0.1654, 0.0563], ["Si", 0.8333, 0.4988, 0.0565], ["Si", 0.9993, 0.8327, 0.0559], ["Si", 0.9995, 0.3331, 0.0561], ["C", 0.1667, 0.5, 0.0702], ["C", 0.3333, 0.8333, 0.0702], ["C", 0.1667, 1.0, 0.0702], ["C", 0.3333, 0.3333, 0.0702], ["C", 0.5, 0.6667, 0.0702], ["C", 0.5, 0.1667, 0.0702], ["C", 0.6667, 0.5, 0.0702], ["C", 0.8333, 0.8333, 0.0702], ["C", 0.6667, 1.0, 0.0702], ["C", 0.8333, 0.3333, 0.0702], ["C", 0.0, 0.6667, 0.0702], ["C", 0.0, 0.1667, 0.0702], ["Si", 0.1667, 0.5, 0.1125], ["Si", 0.3333, 0.8333, 0.1125], ["Si", 0.1667, 1.0, 0.1125], ["Si", 0.3333, 0.3333, 0.1125], ["Si", 0.5, 0.6667, 0.1125], ["Si", 0.5, 0.1667, 0.1125], ["Si", 0.6667, 0.5, 0.1125], ["Si", 0.8333, 0.8333, 0.1125], ["Si", 0.6667, 1.0, 0.1125], ["Si", 0.8333, 0.3333, 0.1125], ["Si", 0.0, 0.6667, 0.1125], ["Si", 0.0, 0.1667, 0.1125], ["C", 0.1667, 0.6667, 0.1266], ["C", 0.3333, 0.0, 0.1266], ["C", 0.1667, 0.1667, 0.1266], ["C", 0.3333, 0.5, 0.1266], ["C", 0.5, 0.8333, 0.1266], ["C", 0.5, 0.3333, 0.1266], ["C", 0.6667, 0.6667, 0.1266], ["C", 0.8333, 0.0, 0.1266], ["C", 0.6667, 0.1667, 0.1266], ["C", 0.8333, 0.5, 0.1266], ["C", 0.0, 0.8333, 0.1266], ["C", 0.0, 0.3333, 0.1266], ["Si", 0.1667, 0.6667, 0.1688], ["Si", 0.3333, 0.0, 0.1688], ["Si", 0.1667, 0.1667, 0.1688], ["Si", 0.3333, 0.5, 0.1688], ["Si", 0.5, 0.8333, 0.1688], ["Si", 0.5, 0.3333, 0.1688], ["Si", 0.6667, 0.6667, 0.1688], ["Si", 0.8333, 0.0, 0.1688], ["Si", 0.6667, 0.1667, 0.1688], ["Si", 0.8333, 0.5, 0.1688], ["Si", 0.0, 0.8333, 0.1688], ["Si", 0.0, 0.3333, 0.1688], ["C", 1.0, 0.5, 0.1827], ["C", 0.1667, 0.8333, 0.1827], ["C", 0.0, 0.0, 0.1827], ["C", 0.1667, 0.3333, 0.1827], ["C", 0.3333, 0.6667, 0.1827], ["C", 0.3333, 0.1667, 0.1827], ["C", 0.5, 0.5, 0.1827], ["C", 0.6667, 0.8333, 0.1827], ["C", 0.5, 1.0, 0.1827], ["C", 0.6667, 0.3333, 0.1827], ["C", 0.8333, 0.6667, 0.1827], ["C", 0.8333, 0.1667, 0.1827], ["Si", 1.0, 0.5, 0.225], ["Si", 0.1667, 0.8333, 0.225], ["Si", 0.0, 0.0, 0.225], ["Si", 0.1667, 0.3333, 0.225], ["Si", 0.3333, 0.6667, 0.225], ["Si", 0.3333, 0.1667, 0.225], ["Si", 0.5, 0.5, 0.225], ["Si", 0.6667, 0.8333, 0.225], ["Si", 0.5, 1.0, 0.225], ["Si", 0.6667, 0.3333, 0.225], ["Si", 0.8333, 0.6667, 0.225], ["Si", 0.8333, 0.1667, 0.225], ["C", 0.1667, 0.6667, 0.2391], ["C", 0.3333, 0.0, 0.2391], ["C", 0.1667, 0.1667, 0.2391], ["C", 0.3333, 0.5, 0.2391], ["C", 0.5, 0.8333, 0.2391], ["C", 0.5, 0.3333, 0.2391], ["C", 0.6667, 0.6667, 0.2391], ["C", 0.8333, 0.0, 0.2391], ["C", 0.6667, 0.1667, 0.2391], ["C", 0.8333, 0.5, 0.2391], ["C", 0.0, 0.8333, 0.2391], ["C", 0.0, 0.3333, 0.2391], ["H", 0.1667, 0.6667, 0.2631], ["H", 0.3333, 0.0, 0.2631], ["H", 0.1667, 0.1667, 0.2631], ["H", 0.3333, 0.5, 0.2631], ["H", 0.5, 0.8333, 0.2631], ["H", 0.5, 0.3333, 0.2631], ["H", 0.6667, 0.6667, 0.2631], ["H", 0.8333, 0.0, 0.2631], ["H", 0.6667, 0.1667, 0.2631], ["H", 0.8333, 0.5, 0.2631], ["H", 0.0, 0.8333, 0.2631], ["H", 0.0, 0.3333, 0.2631], ["O", 0.2614, 0.9463, 0.8957], ["O", 0.4922, 0.4909, 0.9632], ["La", 0.6943, 0.5346, 0.8682], ["O", 0.5117, 0.6828, 0.6982], ["O", 0.9525, 0.7371, 0.8509], ["O", 0.1795, 0.1679, 0.9145], ["O", 0.6582, 0.8499, 0.9633], ["O", 0.845, 0.3364, 0.7037], ["O", 0.7014, 0.5394, 0.7054], ["Hf", 0.6845, 0.2085, 0.6771], ["O", 0.0101, 0.4995, 0.6478], ["O", 0.5033, 0.0083, 0.649], ["O", 0.5143, 0.2723, 0.7609], ["O", 0.1629, 0.3278, 0.6492], ["La", 0.9121, 0.6167, 0.8061], ["La", 0.7579, 0.7536, 0.9335], ["Hf", 0.741, 0.9148, 0.864], ["O", 0.9944, 0.4908, 0.962], ["O", 0.8305, 0.0085, 0.9075], ["O", 0.1691, 0.846, 0.9636], ["O", 0.5959, 0.8561, 0.7759], ["O", 0.3366, 0.4914, 0.9155], ["O", 0.6451, 0.5224, 0.8094], ["O", 0.7563, 0.3875, 0.8427], ["O", 0.9957, 0.8297, 0.9116], ["La", 0.5447, 0.2621, 0.8139], ["O", 0.2022, 0.2191, 0.7069], ["O", 0.6242, 0.1036, 0.8009], ["Hf", 0.0881, 0.7438, 0.8824], ["O", 0.74, 0.2644, 0.9083], ["O", 0.3562, 0.9537, 0.7671], ["O", 0.8981, 0.1113, 0.8464], ["O", 0.3635, 0.8585, 0.7085], ["O", 0.5074, 0.1677, 0.6998], ["Hf", 0.6837, 0.6815, 0.6787], ["O", 0.7662, 0.6972, 0.7637], ["O", 0.5559, 0.9075, 0.8643], ["O", 0.3203, 0.6563, 0.9646], ["La", 0.8287, 0.0554, 0.7944], ["La", 0.6171, 0.0349, 0.927], ["La", 0.3748, 0.63, 0.8722], ["La", 0.2007, 0.2033, 0.8591], ["O", 0.0989, 0.8405, 0.7136], ["O", 0.1827, 0.6646, 0.8399], ["O", 0.0526, 0.7698, 0.7681], ["O", 0.6701, 0.0212, 0.6972], ["Hf", 0.1889, 0.5078, 0.8078], ["O", 0.2057, 0.6517, 0.9025], ["O", 0.0016, 0.9974, 0.9619], ["O", 0.7309, 0.8254, 0.8236], ["Hf", 0.9454, 0.8432, 0.7424], ["O", 0.4295, 0.3489, 0.8787], ["O", 0.827, 0.6692, 0.649], ["O", 0.665, 0.8341, 0.6497], ["O", 0.6636, 0.3109, 0.9652], ["Hf", 0.4951, 0.8464, 0.6791], ["O", 0.2961, 0.1938, 0.8136], ["La", 0.9167, 0.3388, 0.8665], ["O", 0.8398, 0.1587, 0.9627], ["O", 0.142, 0.3685, 0.7715], ["Hf", 0.8005, 0.4399, 0.9346], ["O", 0.4752, 0.5078, 0.7594], ["O", 0.2572, 0.6746, 0.7782], ["O", 0.1548, 0.3302, 0.9632], ["O", 0.483, 0.995, 0.9649], ["Hf", 0.2181, 0.7733, 0.7447], ["Hf", 0.1774, 0.9806, 0.9324], ["O", 0.1759, 0.4002, 0.8468], ["La", 0.5803, 0.0849, 0.7449], ["O", 0.3454, 0.6797, 0.6503], ["Hf", 0.9944, 0.1605, 0.9344], ["La", 0.2596, 0.2384, 0.7629], ["La", 0.4222, 0.8673, 0.8102], ["Hf", 0.4109, 0.3611, 0.927], ["O", 0.1106, 0.5595, 0.7238], ["O", 0.6384, 0.4738, 0.919], ["O", 0.0068, 0.0267, 0.7608], ["La", 0.9583, 0.5901, 0.686], ["O", 0.1683, 0.8363, 0.6498], ["O", 0.0324, 0.3342, 0.9113], ["O", 0.9756, 0.4313, 0.7991], ["O", 0.4166, 0.6267, 0.8183], ["O", 0.8254, 0.1679, 0.6487], ["Hf", 0.5869, 0.6718, 0.7913], ["La", 0.2918, 0.4644, 0.6876], ["O", 0.5049, 0.5125, 0.6511], ["O", 0.8198, 0.4624, 0.7582], ["La", 0.2673, 0.0288, 0.6838], ["O", 0.6443, 0.7189, 0.8852], ["O", 0.6745, 0.342, 0.6475], ["La", 0.9351, 0.0967, 0.6883], ["O", 0.9162, 0.5489, 0.8965], ["O", 0.8337, 0.6303, 0.9639], ["Hf", 0.6442, 0.4785, 0.7478], ["O", 0.8404, 0.8502, 0.7033], ["Hf", 0.1785, 0.519, 0.9362], ["O", 0.3345, 0.1739, 0.9602], ["O", 0.8441, 0.1823, 0.7508], ["O", 0.0227, 0.0146, 0.65], ["Hf", 0.964, 0.3929, 0.7525]]}, "definitions": "The barrier for holes is the channel's valence edge less the insulator's, and that for electrons is the insulator's conduction edge less the channel's. By our own rule, the glass's valence edge passes over one filled level for every 20 anions, which in oxides usually puts it 0.2 to 0.7 eV under the highest, and with nitrogen can put it further. Its conduction edge passes over up to as many empty levels that are spread over fewer than ten atoms.", "run_times": ["r²SCAN and HSE06 on the channel's crystal (8 atoms): 8 s on 16 vCPUs (Intel Xeon).", "melt, quench and vibrations of the glass with PET-MAD, 6 runs (99 atoms): 818 to 2,254 s each on 4 vCPUs (AMD EPYC, Intel Xeon).", "r²SCAN relaxation of the glass in the DFT code, 6 runs (99 atoms): 129 to 934 s each on 16 vCPUs (AMD EPYC, Intel Xeon).", "levels of the glass in the DFT code, once with HSE06 and twice with dielectric-dependent PBE0, 6 runs (99 atoms): 466 to 1,230 s each on 16 vCPUs (AMD EPYC, Intel Xeon).", "melt and quench of the insulator on the channel with PET-MAD, 10 runs (268 atoms): 567 to 1,858 s each on 16 vCPUs (AMD EPYC, Intel Xeon).", "r²SCAN relaxation of the stack in the DFT code, 10 runs (364 atoms): 276 to 1,226 s each on 16 vCPUs (AMD EPYC, Intel Xeon)."]}